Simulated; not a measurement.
{"formula": "Ba(H2Se)(SeH)2", "space_group": "Pmc2_1", "property": "refractive index and optical absorption", "method": {"name": "r²SCAN+rVV10 by independent particles, moved to HSE06's gap, without excitons, local fields, phonons or spin–orbit coupling", "program": "dft", "known_error": "In our tests on 54 crystals with direct gaps over 1.2 eV, it missed the refractive index measured below the gap by 3% on average, while Abbe numbers were about a quarter too high, and absorption near the edge was often only half the measured."}, "notes": ["Local fields would lower the index and the absorption most for light polarised perpendicular to its layers. In our tests on four layered semiconductors, that index less the one within the layers was 0.2 to 0.6 too high, so a large birefringence may be half the real one, and a small one many times too small or of the wrong sign.", "The onsets share the error of HSE06's gap. In our tests on 150 semiconductors to which it gave 1 to 4 eV, HSE06 missed the measured gap by 0.3 eV on average, and was up to about 1 eV too narrow in ionic ones.", "Coordinates of k are in the reciprocal axes of the conventional cell.", "The remaining notes are on the crystal's structure and ground state.", "The gap in r²SCAN+rVV10 is typically 20 to 30% too narrow, by our tests."], "caution": "The crystal's structure or ground state is in some doubt; see the notes after the results.", "structure": {"cell": {"a": 4.695, "b": 9.821, "c": 7.045}, "sites": [["Ba", "2a", 0, 0.1762, 0], ["H", "2b", 0.5, 0.1097, 0.4357], ["H", "2b", 0.5, 0.405, 0.2002], ["H", "4c", 0.2235, 0.3885, 0.5126], ["Se", "2a", 0, 0.2785, 0.5077], ["Se", "2b", 0.5, -0.021, 0.768], ["Se", "2b", 0.5, 0.4102, 0.9914]], "relaxed_in": "r²SCAN+rVV10", "starting_structure": "a calculated one from the Open Quantum Materials Database"}, "values": {"refractive_index_at_long_wavelengths": 2.06, "electronic_permittivity": 4.23, "refractive_index_at_589_nm": 2.14, "refractive_index_at_589_nm_by_polarisation": {"along a": 2.15, "along b": 2.22, "along c": 2.04}, "birefringence_at_long_wavelengths": 0.149, "birefringence_at_589_nm": 0.183, "abbe_number": 18, "onset_of_direct_absorption_at_1_per_μm_eV": 4.12, "onset_above_band_gap_eV": 0.12, "onset_of_direct_absorption_at_10_per_μm_eV": 4.37, "direct_absorption_at_589_nm_per_μm": 0, "efficiency_of_an_ideal_solar_cell_0.5_μm_thick_by_direct_absorption_percent": 0.0}, "ground_state": {"method": "r²SCAN+rVV10", "program": "dft", "energy_above_hull_meV_per_atom": 8, "magnetic_order": "none"}, "notes_on_the_results": {"notes": ["Every transition is moved up by 0.57 eV, which makes the least direct gap 4.04 eV, as in HSE06. The band gap in HSE06 is 4.00 eV, and without phonons nothing is absorbed between the two.", "The transition across r²SCAN+rVV10's least direct gap, at the zone-boundary point k = (0, 0.5, 0), is weak: its Kane energy 2|p|²/m is 0.44 eV, as a mean over polarisations (0.00 along a, 0.00 along b and 1.3 along c). The first transition at that point whose mean Kane energy is 1 eV or more lies 0.40 eV higher.", "Some polarisation reaches 1 per μm at 4.06 eV, and at 4.26 eV all of them do, a spread of 0.20 eV. By axis, it is first reached at 4.26 eV along a, 4.12 eV along b and 4.06 eV along c.", "Up to 11 eV, the mean ε₂, smoothed by 0.1 eV, has peaks of 7.2 at 5.9 eV and 4.3 at 9.1 eV.", "The remaining notes are on the crystal's structure and ground state.", "The crystal's relaxation moved far from the starting structure."]}, "run_times": {"this_property": ["HSE06 single point with band energies (16 atoms, 16 k-points, bands at 6 k-points): 31 s on 16 vCPUs (Intel Xeon).", "r²SCAN+rVV10 single point with independent-particle optics (16 atoms, 48 k-points, 24-point k-mesh for the optics, 135 bands, k·p interpolation between the k-points): 2.0 min on 4 vCPUs (Intel Xeon).", "r²SCAN+rVV10 single point with independent-particle optics (16 atoms, 48 k-points, 1 k-point for the optics, 40 empty bands): 62 s on 4 vCPUs (Intel Xeon).", "Together these used 21 vCPU-minutes."]}}